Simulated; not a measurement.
{"material": "amorphous SiO₂/largely crystalline HfO₂ with an oxide layer of 50% Bi and 50% Sc, at 3.6×10¹⁴ cations/cm²", "family": "thinner and thicker dipole layers between amorphous silica and largely crystalline hafnia", "design": {"dopant": "Sc", "codopant": "Bi", "share": 50, "cations": 4}, "added_cations_1e14_per_cm2": {"Bi": 1.81, "Sc": 1.81}, "method": "Learned potentials made this structure. NEP89 quenched the two films, and PET-MAD relaxed them, and then, with every mass set to 25 u, melted the middle of the stack at 5000 K, held it at 3200 K for 4.5 ps, cooled it to 1400 K in 9 ps and then to 100 K, and relaxed it. r²SCAN at 500 eV (PAW, Γ point, dipole correction) then relaxed it for up to 12 steps, towards 0.12 eV/Å. Atoms tagged 0 stayed where the potentials put them, and those tagged 2 moved as one body. The undoped stacks' and crystalline oxides' values were calculated beforehand in the DFT code, with the same PAW files. A threshold shift is the vacuum step of a blank, which is the same stack with a layer of HfO₂, less this stack's. The blank's layer has as many cations as this one. What HSE06 adds to the blank is taken from a blank with eight. No cell was tested for whether bonds still join the silica to the hafnia.", "check_against_measurements": "At this dose the method failed its check. With La, Al and Y, mean shifts from the blank were 0.165 V off, where predicting no shift gives 0.166, though the three came out in the measured order. From the stack with no layer, which wasn't the check's zero, they were 0.05 V off. The measured values were interpolated or scaled from other doses, and the other elements and quantities are unchecked at this one. No measured shift was compared for Bi. Measured with Sc alone, in other stacks: −0.05 V for a whole film of its oxide, with fixed charge taken out (Adachi et al., ECS Transactions 11(4), 157, 2007).", "limits": "There is no silicon channel, gate metal or fixed charge, and the layer was put at the interface by hand. The potentials have no explicit long-range electrostatics. PET-MAD's energies favour large dipoles more than r²SCAN's do, so it probably exaggerates differences between layers. The slab's free faces can set its gap. The melt's height is fixed by an assumed volume for each oxide, which the added thickness mostly repeats.", "note": "This is one small glass. Its step scatters from glass to glass by 0.6 to 1.2 V, depending on the layer, so only the mean of many is a prediction. A state's shares are as the DFT code divides it among the atoms, and another division would give other shares.", "zero_of_the_shifts": "The blank only adds HfO₂ to HfO₂, which should shift nothing, yet its vacuum step lies 0.21 ± 0.05 V from that of the stack with no layer, for an unknown cause. So the zero of these shifts is unsure by about that much, and those from the blank were mostly more negative than the measured ones.", "threshold_shift_of_all_cells_V": {"mean": -0.332, "standard_error": 0.062, "cells": 126, "mean_from_the_stack_with_no_layer": -0.119}, "r2SCAN": {"vacuum_step_hafnia_less_silica_eV": -0.714, "slab_gap_eV": 4.06, "highest_filled_state_shares": {"O": 0.95, "Si": 0.0, "Hf": 0.05, "Sc": 0.0, "Bi": 0.0}, "lowest_empty_state_shares": {"O": 0.41, "Si": 0.0, "Hf": 0.55, "Sc": 0.0, "Bi": 0.04}, "threshold_shift_V": -1.206, "largest_force_left_eV_per_angstrom": 0.107, "dopants": {"Bi": {"effective_coordination_number": 3.71, "oxygen_bond_angstrom": 2.186, "share_of_its_oxygens_on_Si": 0.14, "share_of_its_oxygens_on_Hf": 0.86}, "Sc": {"effective_coordination_number": 4.17, "oxygen_bond_angstrom": 2.029, "share_of_its_oxygens_on_Si": 0.22, "share_of_its_oxygens_on_Hf": 0.89}}, "Si_O_Si_bridges": 45, "oxygens_on_one_Si": 6, "O_O_bonds": 0}, "structure_from_the_learned_potentials": {"cell_angstrom": [10.5, 10.5, 28.0], "elements": "O O O O O O O O Si O Si O O O Si O Si O O Si O Si O O Si Si Si O O O Si O O O Si O Si O O O Si O O O O O O O O Si Si Si Si O Si O O O O Si O O Si O Si O Si O O O Si Si Hf O O Hf Hf O O O O Hf O O O O O Hf O Hf O O O O Hf O O Hf O Hf O Hf O O O O O O Hf O O O O Hf Hf Hf O Hf O O Hf O O O Hf O Hf O O O Hf Hf O O Hf O Hf O O O Hf O Hf O O Sc O O Bi Bi O O Sc O", "tags": "0010101011011011001010000001111001010101011010001010001011110011101010112121222212122121111211212112121222112222121121221121221221221121111212111111111111", "positions_angstrom": [[5.346, 7.885, 5.6], [6.791, 5.822, 6.0], [8.514, 9.359, 9.817], [0.037, 2.566, 6.816], [6.234, 5.986, 12.024], [3.437, 4.273, 8.235], [8.369, 4.826, 12.742], [1.665, 0.792, 5.847], [2.857, 9.291, 10.739], [7.244, 1.065, 10.631], [1.586, 2.216, 6.61], [7.398, 4.78, 10.142], [1.55, 9.918, 9.933], [2.336, 8.826, 7.346], [8.234, 0.445, 9.515], [1.645, 3.555, 9.869], [7.77, 0.373, 6.448], [4.191, 5.452, 5.976], [6.471, 3.18, 12.03], [1.474, 7.513, 7.822], [5.964, 0.708, 13.043], [8.383, 5.905, 6.27], [7.542, 0.557, 8.044], [5.347, 9.317, 7.796], [9.937, 8.491, 6.06], [5.214, 8.133, 8.911], [2.143, 9.734, 5.985], [1.416, 5.653, 11.421], [1.632, 5.794, 16.646], [3.908, 8.608, 9.758], [0.436, 0.392, 10.641], [5.153, 6.782, 7.995], [8.458, 3.424, 8.135], [3.471, 2.456, 12.807], [2.932, 2.97, 9.05], [3.49, 10.474, 11.674], [5.375, 6.476, 6.398], [5.389, 8.349, 12.611], [8.534, 5.994, 7.895], [2.176, 8.145, 11.698], [9.028, 3.075, 6.637], [1.386, 1.457, 11.399], [9.936, 4.873, 9.815], [8.937, 9.77, 6.149], [10.142, 7.535, 10.96], [9.098, 7.178, 5.523], [3.725, 9.862, 5.544], [1.899, 6.135, 7.043], [9.8, 1.037, 9.661], [8.52, 4.809, 9.005], [6.428, 7.576, 11.697], [2.922, 4.879, 6.804], [5.168, 9.394, 6.168], [10.449, 7.977, 7.514], [9.129, 8.759, 11.188], [0.84, 8.941, 5.281], [6.284, 7.838, 10.085], [0.082, 3.647, 12.128], [10.089, 9.996, 11.776], [0.63, 4.369, 10.772], [6.382, 10.398, 5.734], [2.355, 1.893, 7.996], [1.194, 7.142, 10.874], [3.748, 2.169, 10.19], [7.005, 1.611, 12.189], [8.192, 1.866, 5.94], [3.04, 1.571, 11.563], [2.261, 3.598, 6.012], [1.679, 7.149, 9.351], [8.988, 4.465, 5.785], [9.806, 4.427, 13.347], [7.101, 4.641, 11.743], [3.92, 2.453, 22.294], [6.784, 0.593, 18.832], [2.631, 4.206, 22.664], [1.827, 9.735, 15.057], [1.254, 4.205, 21.194], [0.132, 9.455, 20.898], [7.912, 5.948, 20.704], [7.906, 9.45, 20.703], [1.316, 4.251, 19.032], [3.916, 9.453, 22.295], [5.786, 6.073, 16.639], [5.385, 5.954, 20.896], [5.07, 7.703, 22.715], [6.755, 3.96, 18.965], [2.658, 9.453, 20.712], [2.995, 2.428, 14.743], [1.556, 0.979, 14.088], [0.254, 4.172, 16.34], [3.331, 8.618, 14.479], [7.876, 7.702, 22.656], [3.866, 0.523, 15.265], [9.001, 8.577, 17.267], [1.253, 7.706, 21.196], [3.699, 7.459, 18.029], [2.625, 0.703, 22.666], [2.73, 9.312, 18.609], [1.446, 7.746, 19.102], [3.922, 5.953, 22.292], [1.658, 9.854, 17.004], [6.505, 4.205, 21.189], [9.443, 5.606, 16.519], [10.317, 7.706, 22.719], [5.072, 4.204, 22.717], [2.628, 7.706, 22.668], [3.796, 4.488, 18.306], [1.82, 4.03, 14.824], [9.165, 9.453, 22.287], [2.662, 5.957, 20.711], [0.134, 2.455, 20.898], [5.381, 9.455, 20.899], [6.024, 9.308, 15.725], [9.167, 2.454, 22.288], [5.482, 7.91, 17.238], [0.258, 0.953, 17.409], [5.068, 0.704, 22.719], [2.724, 2.725, 18.622], [7.875, 0.706, 22.652], [10.315, 0.704, 22.716], [5.034, 9.696, 14.023], [4.406, 1.834, 18.373], [7.878, 4.206, 22.665], [6.609, 8.06, 18.86], [6.498, 0.705, 21.187], [7.908, 2.462, 20.704], [8.072, 9.506, 18.688], [0.137, 5.956, 20.903], [10.319, 4.203, 22.718], [9.694, 2.816, 17.475], [1.251, 0.705, 21.194], [9.166, 5.952, 22.29], [8.438, 1.567, 12.908], [9.782, 3.37, 14.612], [6.501, 7.705, 21.186], [10.106, 0.364, 15.62], [2.379, 5.975, 18.517], [6.831, 2.312, 16.858], [0.69, 8.047, 14.983], [2.66, 2.451, 20.712], [5.236, 1.026, 16.848], [5.382, 2.455, 20.899], [7.932, 2.385, 18.504], [1.668, 0.765, 19.053], [4.515, 2.912, 15.937], [5.559, 4.211, 17.306], [7.931, 8.166, 12.095], [4.469, 9.793, 17.776], [2.024, 6.282, 14.527], [9.142, 7.404, 15.533], [9.322, 0.617, 18.73], [1.699, 2.389, 16.847], [10.029, 1.42, 13.964], [10.49, 5.78, 13.903]]}, "structure_after_r2SCAN": {"cell_angstrom": [10.5, 10.5, 28.0], "elements": "O O O O O O O O Si O Si O O O Si O Si O O Si O Si O O Si Si Si O O O Si O O O Si O Si O O O Si O O O O O O O O Si Si Si Si O Si O O O O Si O O Si O Si O Si O O O Si Si Hf O O Hf Hf O O O O Hf O O O O O Hf O Hf O O O O Hf O O Hf O Hf O Hf O O O O O O Hf O O O O Hf Hf Hf O Hf O O Hf O O O Hf O Hf O O O Hf Hf O O Hf O Hf O O O Hf O Hf O O Sc O O Bi Bi O O Sc O", "tags": "0010101011011011001010000001111001010101011010001010001011110011101010112121222212122121111211212112121222112222121121221121221221221121111212111111111111", "positions_angstrom": [[5.346, 7.885, 5.6], [6.791, 5.822, 6.0], [8.469, 9.381, 9.828], [0.037, 2.566, 6.816], [6.14, 6.052, 11.991], [3.437, 4.273, 8.235], [8.297, 4.9, 12.639], [1.665, 0.792, 5.847], [2.837, 9.303, 10.73], [7.192, 1.144, 10.547], [1.586, 2.216, 6.61], [7.352, 4.867, 10.082], [1.534, 9.915, 9.911], [2.336, 8.826, 7.346], [8.214, 0.466, 9.51], [1.651, 3.568, 9.871], [7.77, 0.373, 6.448], [4.191, 5.452, 5.976], [6.376, 3.272, 11.92], [1.474, 7.513, 7.822], [5.867, 0.831, 12.893], [8.383, 5.905, 6.27], [7.542, 0.557, 8.044], [5.347, 9.317, 7.796], [9.937, 8.491, 6.06], [5.214, 8.133, 8.911], [2.143, 9.734, 5.985], [1.41, 5.662, 11.399], [1.56, 6.117, 16.426], [3.904, 8.622, 9.762], [0.417, 0.392, 10.612], [5.153, 6.782, 7.995], [8.458, 3.424, 8.135], [3.405, 2.586, 12.698], [2.932, 2.97, 9.05], [3.428, 10.495, 11.699], [5.375, 6.476, 6.398], [5.354, 8.449, 12.565], [8.534, 5.994, 7.895], [2.145, 8.151, 11.677], [9.028, 3.075, 6.637], [1.36, 1.486, 11.32], [9.929, 4.864, 9.81], [8.937, 9.77, 6.149], [10.119, 7.546, 10.909], [9.098, 7.178, 5.523], [3.725, 9.862, 5.544], [1.899, 6.135, 7.043], [9.779, 1.038, 9.64], [8.52, 4.809, 9.005], [6.393, 7.637, 11.691], [2.922, 4.879, 6.804], [5.168, 9.394, 6.168], [10.449, 7.977, 7.514], [9.109, 8.768, 11.178], [0.84, 8.941, 5.281], [6.289, 7.875, 10.074], [0.031, 3.687, 12.126], [10.076, 10.002, 11.752], [0.625, 4.369, 10.769], [6.382, 10.398, 5.734], [2.355, 1.893, 7.996], [1.168, 7.145, 10.849], [3.752, 2.135, 10.152], [6.93, 1.721, 12.079], [8.192, 1.866, 5.94], [3.003, 1.606, 11.526], [2.261, 3.598, 6.012], [1.686, 7.143, 9.341], [8.988, 4.465, 5.785], [9.734, 4.583, 13.27], [7.018, 4.724, 11.672], [3.818, 2.741, 22.043], [6.677, 0.863, 18.552], [2.528, 4.494, 22.413], [1.683, 9.931, 14.876], [1.152, 4.493, 20.943], [0.03, 9.744, 20.646], [7.81, 6.237, 20.452], [7.804, 9.738, 20.452], [1.204, 4.53, 18.73], [3.814, 9.741, 22.044], [5.681, 6.35, 16.382], [5.283, 6.242, 20.645], [4.968, 7.992, 22.464], [6.667, 4.231, 18.706], [2.556, 9.742, 20.46], [2.887, 2.645, 14.631], [1.468, 1.189, 13.944], [0.211, 4.454, 16.246], [3.228, 8.798, 14.412], [7.774, 7.99, 22.404], [3.804, 0.756, 15.088], [8.876, 8.827, 17.018], [1.151, 7.994, 20.945], [3.62, 7.733, 17.843], [2.523, 0.992, 22.415], [2.649, 9.576, 18.384], [1.35, 8.024, 18.861], [3.82, 6.241, 22.041], [1.542, 10.09, 16.807], [6.403, 4.493, 20.938], [9.376, 5.861, 16.356], [10.215, 7.994, 22.468], [4.97, 4.492, 22.466], [2.526, 7.994, 22.416], [3.709, 4.759, 18.078], [1.754, 4.293, 14.663], [9.063, 9.741, 22.036], [2.56, 6.245, 20.46], [0.032, 2.744, 20.647], [5.279, 9.744, 20.648], [5.978, 9.554, 15.553], [9.064, 2.743, 22.036], [5.39, 8.164, 17.037], [0.164, 1.202, 17.224], [4.966, 0.993, 22.468], [2.656, 2.999, 18.388], [7.773, 0.994, 22.401], [10.213, 0.993, 22.465], [4.919, 9.867, 13.898], [4.329, 2.104, 18.152], [7.776, 4.495, 22.414], [6.511, 8.317, 18.652], [6.396, 0.994, 20.936], [7.806, 2.751, 20.453], [7.962, 9.776, 18.437], [0.035, 6.245, 20.652], [10.217, 4.491, 22.467], [9.636, 3.068, 17.32], [1.149, 0.993, 20.943], [9.064, 6.241, 22.039], [8.355, 1.695, 12.796], [9.705, 3.585, 14.565], [6.398, 7.993, 20.935], [9.996, 0.588, 15.455], [2.306, 6.263, 18.297], [6.786, 2.57, 16.603], [0.531, 8.286, 14.735], [2.558, 2.74, 20.461], [5.19, 1.282, 16.653], [5.28, 2.744, 20.647], [7.845, 2.664, 18.265], [1.579, 1.044, 18.82], [4.438, 3.168, 15.749], [5.474, 4.484, 17.059], [7.916, 8.172, 12.093], [4.386, 10.054, 17.561], [1.929, 6.515, 14.311], [9.0, 7.617, 15.323], [9.22, 0.864, 18.527], [1.633, 2.609, 16.62], [9.964, 1.67, 13.836], [10.379, 5.987, 13.716]]}, "run_times": ["melt and quench of 2 cells with the learned potential PET-MAD, 64 runs (154 atoms): 2,175 to 4,203 s each on 4 vCPUs (AMD EPYC, Intel Xeon).", "r²SCAN relaxation, 128 runs (154 atoms): 75 to 1,168 s each on 16 vCPUs (AMD EPYC, Intel Xeon).", "HSE06 single point, 4 runs (154 atoms): 345 to 671 s each on 16 vCPUs (AMD EPYC, Intel Xeon)."]}